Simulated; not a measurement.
{"formula": "Y2Pt3", "space_group": "C2/m", "property": "relaxed structure and formation energy", "method": {"name": "r²SCAN", "program": "our DFT code", "known_error": "On alloys and other crystals with few anions or none in our tests, it missed measured formation enthalpies by 0.05 eV per atom and volumes by 1.5% on average. Its competing phases and elements may have used any of our builds. Put on one zero, their energies agreed within 0.13 meV per atom in nine of ten, but about one magnetic run in fifty ended in another state."}, "notes": ["A learned potential took the relaxation's first steps, and DFT finished it. No distortion of lower symmetry was looked for, except any that an order of spins or orbitals brings, so the crystal may be unstable against one.", "The values with spin–orbit coupling rest on a further run, with no atom moved. All the others leave it out. In our tests on six compounds, our DFT code and VASP differed by 0.01 eV per atom on average in the coupling's effect on the formation energy.", "The hull is built from a list of measured and predicted phases of these elements, in the same method. Most of those were relaxed by a learned potential and then loosely by DFT, which in a few left the potential's cell as it was.", "In our tests the cohesive energies of 22 transition metals missed by 0.4 eV per atom on average, and a compound carries its elements' errors in proportion.", "The states at the Fermi level are averaged over about 0.1 eV.", "A label such as Y1 counts that element's sites, in the structure's order.", "The formation energy is relative to hcp Y (ferromagnetic in r²SCAN, unlike the real metal; the moments lower that metal by about 40 meV per Y atom) and fcc Pt."], "values": {"formation_energy_eV_per_atom": -1.268, "energy_above_hull_meV_per_atom": 4, "cohesive_energy_eV_per_atom": 6.32, "band_gap_eV": 0.0, "states_at_fermi_level_per_eV_per_atom": 0.5, "unenhanced_sommerfeld_coefficient_mJ_per_K2_per_mol_of_atoms": 1.17, "density_g_per_cm3": 12.42, "volume_Å3_per_atom": 20.4, "magnetic_order": "none", "formation_energy_with_spin_orbit_eV_per_atom": -1.23, "band_gap_with_spin_orbit_eV": 0.0, "states_at_fermi_level_with_spin_orbit_per_eV_per_atom": 0.53, "dimensions_of_bonding": 3, "is_polar": false, "nearest_neighbours_Å": {"Pt–Pt": 2.77, "Y–Pt": 2.81}, "neighbours": {"Y1": "8 Pt at 2.86 to 3.15 Å and 7 Y at 3.69 to 3.86 Å", "Y2": "10 Pt at 2.81 to 3.19 Å and 4 Y (2 at 3.69 and 2 at 3.70 Å)", "Pt1": "6 Pt (4 at 2.77 and 2 at 2.80 Å) and 6 Y (2 at 3.15 and 4 at 3.19 Å)", "Pt2": "6 Pt (4 at 2.79 and 2 at 2.80 Å) and 6 Y (2 at 3.15 and 4 at 3.17 Å)", "Pt3": "2 Pt at 2.84 Å and 7 Y at 2.91 to 3.08 Å", "Pt4": "4 Pt (2 at 2.77 and 2 at 2.79 Å) and 5 Y (1 at 2.81, 2 at 2.86 and 2 at 2.93 Å)"}, "lowest_mixture_of_other_formulas": [{"formula": "Y3Pt4", "space_group": "R-3", "share_of_atoms": 0.7, "formation_energy_eV_per_atom": -1.296, "structure_is_by_analogy": true}, {"formula": "YPt2", "space_group": "Cmcm", "share_of_atoms": 0.3, "formation_energy_eV_per_atom": -1.216, "structure_is_from": "our own calculations"}], "energy_above_that_mixture_meV_per_atom": 4}, "structure": {"cell": {"a": 16.795, "b": 4.385, "c": 5.604, "beta": 98.72}, "sites": [["Y", "4i", 0.1699, 0, 0.3259], ["Y", "4i", 0.3898, 0, 0.2024], ["Pt", "2a", 0, 0, 0], ["Pt", "2c", 0, 0, 0.5], ["Pt", "4i", 0.2322, 0, 0.8401], ["Pt", "4i", 0.4411, 0, 0.7254]], "relaxed_in": "r²SCAN", "before_relaxation": {"source": "a guess, made by putting other elements into another crystal's structure, and relaxing or resizing it with learned potentials", "space_group": "C2/m", "cell": {"a": 16.728, "b": 4.411, "c": 5.609, "beta": 98.79}, "sites": [["Y", "4i", 0.1702, 0, 0.3233], ["Y", "4i", 0.3895, 0, 0.2023], ["Pt", "2a", 0, 0, 0], ["Pt", "2c", 0, 0, 0.5], ["Pt", "4i", 0.232, 0, 0.8379], ["Pt", "4i", 0.441, 0, 0.7256]]}}, "notes_on_the_results": {"notes": ["The YPt₂ in the mixture lies 45 meV per atom below a measured form, which is in space group Fd-3m (COD 2310882).", "Learned potentials relaxed some other structures of this formula and put them higher, and DFT didn't calculate them, so one may still be lower. The nearest is in space group Fdd2, and is estimated to lie about 35 meV per atom higher.", "The relaxed crystal is itself among the listed phases, one built by analogy with a form of Y₄PdPt₅.", "No lower state came from starting with parallel or opposed spins."]}, "run_times": {"relaxation_and_ground_state": ["The learned potential PET-MAD, first guess at the structure, which DFT may not use (10 atoms): 12 s on 4 vCPUs (AMD EPYC).", "Our DFT code, r²SCAN single point, 2 runs (10 atoms): 12 s (196 k-points, light settings) and 15 s (48 k-points, spin-polarised) on 4 vCPUs (AMD EPYC).", "Our DFT code, r²SCAN single point, 10 runs: from 9 s (10 atoms, 196 k-points, spin-polarised, light settings) to 22 s (20 atoms, 98 k-points, spin-polarised, light settings) on 16 vCPUs (AMD EPYC), summing to 2.1 min.", "Our DFT code, r²SCAN relaxation, 2 runs (10 atoms): 13 s (216 k-points, 5 steps) and 18 s (480 k-points, 4 steps) on 16 vCPUs (AMD EPYC).", "Our DFT code, r²SCAN single point with band energies (10 atoms, 240 k-points, bands at 282 k-points): 16 s on 16 vCPUs (AMD EPYC).", "Our DFT code, r²SCAN single point with density of states (10 atoms, 100 k-points, 800-point k-mesh for the density of states): 14 s on 16 vCPUs (AMD EPYC).", "Our DFT code, r²SCAN+SOC single point with density of states (10 atoms, 100 k-points, 800-point k-mesh for the density of states): 33 s on 16 vCPUs (AMD EPYC).", "Together these used 61 vCPU-minutes."]}}